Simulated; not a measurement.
{"formula": "MnTaO4", "space_group": "P-1", "property": "lattice thermal conductivity", "of": {"temperature_K": 300}, "method": {"name": "the phonons' Boltzmann equation with three-phonon, four-phonon and isotope scattering but none by spins, and wave-like tunnelling between branches, on forces from r²SCAN+U", "program": "The DFT code, phono3py 4.13 and FourPhonon 1.3, with our own scripts for the force constants", "known_error": "In our test of r²SCAN near 300 K on 44 crystals that are bonded in three dimensions, it lay typically 13% above single crystals' measured values and 50% above polycrystals', and one in ten was off by a factor of 2. None of those was a metal or a magnet, or held hydrogen."}, "notes": ["The crystal is taken as perfectly ordered, and any mixing of its elements on one kind of site, as in a solid solution, would usually lower the conductivity, and greatly if their masses differ widely.", "The conductivity is a mean over directions, for the perfect lattice as it is at 0 K, whether or not that survives to this temperature.", "The force constants were fitted to the forces in 70 randomly displaced supercells, with Born charges found by perturbation theory with PBEsol+U, on the crystal as relaxed in that, with a U of 3.9 eV on Mn.", "The forces are those of the antiferromagnetic state that was calculated, at 0 K. Heat that the spins carry is left out, and so is their scattering of phonons. That scattering would lower the lattice's part, above all where the spins are disordered. In our test at 300 K, MnF₂, MnO and MnTe, and NiO and Fe₂O₃ with a U, came out at 0.7 to 1.4 times their measured conductivities, but Cr₂O₃ at 3.4 times.", "The strongest bonds set the cubic forces' share, which says little of a loosely held atom.", "The carriers' medians are weighted by the heat that each mode carries, and that of the free path needn't be the product of the other two. These medians follow whichever modes still carry the heat, so more scattering can raise them.", "Branches are counted from the lowest at each wavevector.", "The phonons' mesh has 729 wavevectors, and a listed mode's share of the heat is that of all its equivalent wavevectors together. The modes nearest Γ also stand for the longer waves that the mesh misses, so their shares, and those of the lowest frequencies, depend on the mesh.", "Tunnelling between branches is in the conductivity, and is left out of the shares of the heat and of the medians.", "The heat capacity and the diffusivity too are the vibrations' alone.", "Wavevectors q are in the reciprocal axes of the conventional cell.", "The values leave out spin–orbit coupling.", "The remaining notes are on the crystal's structure and ground state.", "In our tests on oxides, the gap in r²SCAN with a U missed measured ones by 0.5 eV on average, and was about as often too wide as too narrow.", "r²SCAN+U can choose the wrong magnetic order, or give one to a crystal that really has none."], "structure": {"cell": {"a": 4.668, "b": 5.002, "c": 5.707, "alpha": 87.1, "beta": 85.89, "gamma": 88.27}, "sites": [["Mn", "2i", 0.0005, 0.2466, 0.3441], ["Ta", "2i", 0.4879, 0.2529, 0.8309], ["O", "2i", 0.2267, 0.9168, 0.388], ["O", "2i", 0.2323, 0.4354, 0.6327], ["O", "2i", 0.2748, 0.4205, 0.1206], ["O", "2i", 0.2801, 0.933, 0.8966]], "relaxed_in": "r²SCAN+U (U = 1.7 eV on Mn)", "starting_structure": "a calculated one from the Materials Project"}, "values": {"conductivity_W_per_m_K": 8.5, "conductivity_by_axis_W_per_m_K": {"a": 8.4, "b": 10, "c": 6.6}, "principal_conductivities_W_per_m_K": [5.5, 8.9, 11], "isotopically_pure_conductivity_W_per_m_K": 8.5, "conductivity_in_100_nm_grains_W_per_m_K": 5.4, "conductivity_by_axis_within_one_100_nm_grain_W_per_m_K": {"a": 5.2, "b": 6.7, "c": 4.2}, "frequency_below_which_heat_is_carried_in_100_nm_grains_cm-1": {"50%": 88, "90%": 317}, "percent_of_heat_by_the_lowest_three_branches_in_100_nm_grains": 63, "lattice_thermal_diffusivity_mm2_per_s": 3.0, "isochoric_heat_capacity_MJ_per_m3_K": 2.8, "heat_carriers": {"median_free_path_nm": 49, "median_speed_km_per_s": 2.9, "median_lifetime_ps": 13, "percent_of_heat_capacity_that_carries_half_the_heat": 0.82}, "frequency_below_which_heat_is_carried_cm-1": {"50%": 67, "90%": 267}, "percent_of_heat_by_frequency_cm-1": {"0 to 50": 32, "50 to 100": 39, "100 to 150": 10, "150 to 200": 4, "200 to 250": 3, "250 to 300": 4, "300 to 350": 3, "over 350": 5}, "percent_of_heat_by_branch": {"1": 27, "2": 22, "3": 27, "4": 4, "5": 2, "6": 2, "7 to 36": 17}, "modes_that_carry_the_most_heat": [{"branch": 3, "at": "q = (1/9, 0, 0)", "equivalent_wavevectors": 2, "frequency_cm-1": 48, "speed_km_per_s": 6.3, "lifetime_ps": 46, "percent_of_heat": 4.0}, {"branch": 3, "at": "q = (0, 1/9, 0)", "equivalent_wavevectors": 2, "frequency_cm-1": 51, "speed_km_per_s": 6.8, "lifetime_ps": 40, "percent_of_heat": 3.7}, {"branch": 3, "at": "q = (0, 0, 1/9)", "equivalent_wavevectors": 2, "frequency_cm-1": 39, "speed_km_per_s": 6.0, "lifetime_ps": 49, "percent_of_heat": 2.9}, {"branch": 1, "at": "q = (1/9, 0, 1/9)", "equivalent_wavevectors": 2, "frequency_cm-1": 27, "speed_km_per_s": 2.9, "lifetime_ps": 130, "percent_of_heat": 1.9}, {"branch": 2, "at": "q = (0, 0, 1/9)", "equivalent_wavevectors": 2, "frequency_cm-1": 23, "speed_km_per_s": 3.5, "lifetime_ps": 84, "percent_of_heat": 1.7}, {"branch": 3, "at": "q = (1/9, −1/9, 0)", "equivalent_wavevectors": 2, "frequency_cm-1": 79, "speed_km_per_s": 6.7, "lifetime_ps": 21, "percent_of_heat": 1.6}, {"branch": 2, "at": "q = (1/9, 0, 0)", "equivalent_wavevectors": 2, "frequency_cm-1": 27, "speed_km_per_s": 3.4, "lifetime_ps": 59, "percent_of_heat": 1.5}, {"branch": 1, "at": "q = (0, 1/9, 0)", "equivalent_wavevectors": 2, "frequency_cm-1": 24, "speed_km_per_s": 3.2, "lifetime_ps": 74, "percent_of_heat": 1.5}], "heat_capacity_weighted_anharmonic_linewidth_percent_of_frequency": 1.6, "cubic_forces_at_classical_thermal_displacements_percent_of_harmonic": 14, "four_phonon_percent_of_heat_carrying_phonons_scattering": 4, "tunnelling_percent_of_conductivity": 4}, "ground_state": {"method": "r²SCAN+U", "program": "dft", "energy_above_hull_meV_per_atom": 0, "magnetic_order": "antiferromagnetic"}, "notes_on_the_results": {"notes": ["The direction of the lowest principal value lies 35° from c.", "The conductivity would be 4% higher without four-phonon scattering, and unchanged in the relaxation-time approximation.", "Our own correction for the longest sound waves, which phono3py's mesh samples poorly, gives 14% of the conductivity.", "The grains' walls are taken to scatter every phonon. The conductivity in grains includes 0.37 W/(m K) of tunnelling, which was calculated again with the walls' scattering added to the modes' widths. The values by axis within one grain include tunnelling.", "Tunnelling isn't calculated again for the mean values without four-phonon scattering and with one isotope of each element, but is held at 0.37 W/(m K).", "By the fitted force constants, the lowest optical mode at Γ is 108 cm⁻¹, moving the atoms mostly along a, with 89% of its kinetic energy on Ta; and the lowest mode of the waves that double the cell, at q = (0, 0, 1/2), is 71 cm⁻¹, with 81% of its kinetic energy on Ta and 13% on O. A mode can be low because its atoms are heavy, so these shares needn't show which atom is held most loosely.", "A separate calculation of its harmonic spectrum, by frozen waves, found no imaginary mode at its own wavevectors."]}, "run_times": {"this_property": ["Drawing of randomly displaced supercells: 3 s on 4 vCPUs (Intel Xeon).", "r²SCAN+U single point, 13 runs (120 atoms, spin-polarised): from 76 s (9 k-points) to 4.6 min (12 k-points) on 16 vCPUs, summing to 34 min.", "r²SCAN+U single point, 2 runs (120 atoms, 9 k-points, spin-polarised): 6 s each on one H100 GPU.", "r²SCAN+U single point, 59 runs (spin-polarised): from 86 s (72 atoms, 9 k-points) to 15 min (72 atoms, 18 k-points) on 4 vCPUs, summing to 3.9 h.", "PBEsol+U single point, 5 runs (24 atoms, spin-polarised): from 10 s (3×3×3 k-mesh, light settings) to 39 s (48 k-points) on 4 vCPUs, summing to 1.9 min.", "PBEsol+U search for the lowest filling of the orbitals, 2 runs (24 atoms, 12 k-points, spin-polarised, light settings): 4 to 9 s each on 4 vCPUs.", "PBEsol+U relaxation (24 atoms, 48 k-points, spin-polarised, 6 steps): 30 s on 4 vCPUs (AMD EPYC 9R45).", "PBEsol+U single point with band energies, 3 runs (24 atoms, 180 k-points, spin-polarised): from 47 s (bands at 15 k-points) to 2.4 min (bands at 112 k-points) on 4 vCPUs (Intel Xeon), summing to 5.0 min.", "PBEsol+U DFPT permittivity and Born charges with their ground state (24 atoms, 100 k-points, 8×8×8 k-mesh for the field's response in a reduced basis, spin-polarised): 6.2 min on 32 vCPUs (Intel Xeon).", "phono3py and FourPhonon, phonon Boltzmann transport with three-phonon scattering and randomly sampled four-phonon processes, after a fit of force constants to given forces (12 atoms, 729 three-phonon q-points): 6.9 min on 16 vCPUs (AMD EPYC).", "Together these used 30 vCPU-hours and 11 s of an H100."]}}